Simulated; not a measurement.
{"formula": "Ba2MgS3", "space_group": "Pnma", "property": "Bader charges", "method": {"name": "r²SCAN+rVV10, with Bader's analysis of the density", "program": "our DFT code", "known_error": "In our tests on over 100 crystals, our DFT code's and VASP's mean charges of an element differed by 0.01 e in the median, and by about 0.3 e at most, in perchlorates, where our DFT code's match a calculation with all the electrons."}, "notes": ["Sites are numbered by element in the order of the structure's list, and are given only where an element's atoms differ by 0.05 e or more.", "A Bader charge is not an oxidation state: in a salt it's usually smaller, and in an alloy it also counts how the atoms share the space.", "Our own script averages the atoms' charges, and gives any maximum of the density on a bond between two like atoms of a non-metal or metalloid to those atoms.", "The remaining notes are on the crystal's structure and ground state.", "The gap in r²SCAN+rVV10 is typically 20 to 30% too narrow, by our tests."], "values": {"mean_charges_e": {"Ba": 1.47, "Mg": 1.66, "S": -1.53}, "charges_of_unlike_sites_e": {"S1": -1.58, "S2": -1.51, "S3": -1.51}, "mean_basin_volumes_Å3": {"Ba": 26.9, "Mg": 6.2, "S": 34.7}}, "structure": {"cell": {"a": 8.872, "b": 4.317, "c": 17.153}, "sites": [["Ba", "4c", 0.0823, 0.25, 0.2136], ["Ba", "4c", 0.2335, 0.25, 0.9547], ["Mg", "4c", 0.1233, 0.25, 0.6306], ["S", "4c", 0.0043, 0.25, 0.4011], ["S", "4c", 0.1785, 0.25, 0.7705], ["S", "4c", 0.3722, 0.25, 0.5722]], "relaxed_in": "r²SCAN+rVV10", "starting_structure": "a calculated one from the Open Quantum Materials Database"}, "ground_state": {"method": "r²SCAN+rVV10", "program": "our DFT code", "energy_above_hull_meV_per_atom": 0, "magnetic_order": "none"}, "notes_on_the_results": {"notes": ["The remaining notes are on the crystal's structure and ground state.", "An estimate puts this formula's other structure higher. It rests on a stored DFT result in our DFT code's r²SCAN, shifted by a fit to the scale of our DFT code's r²SCAN+rVV10. Only the shift depends on a structure that a learned potential relaxed."]}, "run_times": {"this_property": ["Our DFT code, r²SCAN+rVV10 single point with Bader charges (24 atoms, 72 k-points): 19 s on 16 vCPUs (AMD EPYC)."]}}